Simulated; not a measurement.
{"formula": "Ba3Au2Al2", "space_group": "Immm", "property": "optical response and colour of a metal", "method": {"name": "r²SCAN", "program": "dft", "known_error": "In our tests on 21 metals, its reflectance near 633 nm missed the measured one by 4 percentage points in the median, but by 19 to 28 in copper, TiN and AuAl₂, and in an earlier test by 38 in VN."}, "notes": ["The spectrum is that of independent particles, without local fields or spin–orbit coupling. The free electrons' damping isn't calculated, but taken as 0.1 eV. The transitions between bands are smeared by 0.1 eV, and their lifetimes, which would smooth peaks and dips, are left out.", "A reflectance is a flat surface's at normal incidence, and the colour is that of its mirror reflection in daylight. They and ε are means over polarisations. The film is free-standing and has that mean ε, and the sunlight is AM1.5G. The sphere is far smaller than the wavelength, and a value for a range is a mean over photon energy.", "r²SCAN puts the filled d bands of Au too high, so any transitions from them begin too low, in a true metal by some tenths of an eV.", "The lowest plasmon is taken as the first energy at which ε₁ rises through zero with an ε₂ under 2, or under 5 if that zero is sharp. The strongest peak of energy loss can lie far higher. Over 8 eV ε₁ often grazes zero, so the plasmon can be many eV wide, and another zero could have counted. Its energy hasn't been tested against measurement."], "structure": {"cell": {"a": 4.67, "b": 5.218, "c": 18.667}, "sites": [["Ba", "2a", 0, 0, 0], ["Ba", "4j", 0.5, 0, 0.1893], ["Au", "4j", 0.5, 0, 0.3696], ["Al", "4i", 0, 0, 0.4293]], "relaxed_in": "r²SCAN", "starting_structure": "a calculated one from the Alexandria database"}, "values": {"unscreened_plasma_energy_of_free_electrons_eV": 3.0, "least_unscreened_plasma_energy_over_polarisations_eV": 2.06, "polarisation_of_plasmon_and_onset": "along a", "lowest_plasmon_eV": 8.46, "interband_onset_eV": null, "reflectance_percent": {"450 nm": 44, "550 nm": 58, "633 nm": 60, "650 nm": 61}, "permittivity_at_633_nm": {"ε1": -7.8, "ε2": 14}, "interband_ε2": {"0.5 eV": 45, "0.75 eV": 35, "1 eV": 31, "1.25 eV": 24, "1.5 eV": 20, "2 eV": 13, "3 eV": 5.1, "5 eV": 5.3}, "plasmonic_quality_−ε1/ε2_at_633_nm": 0.57, "colour_CIELAB": {"L*": 80, "a*": -1, "b*": 12, "C*": 12}, "sunlight_absorbed_by_an_opaque_piece_percent": 42, "daylight_through_a_10_nm_film_percent": 42, "width_of_hyperbolic_range_eV": 0.0, "absorption_of_a_small_sphere_in_water_um2_per_um3": {"400 to 700 nm": 31, "700 to 1350 nm": 6.3}, "mean_interband_ε2_from_800_to_2500_nm": 30}, "ground_state": {"method": "r²SCAN", "program": "dft", "energy_above_hull_meV_per_atom": 80, "magnetic_order": "none"}, "notes_on_the_results": {"notes": ["The free electrons' plasma energy is 3.00 eV (4.1 along a, 2.4 along b and 2.1 along c). The plasmon is given for light polarised along a, where the crystal conducts best. With the transitions between bands, the lowest plasmon lies at 8.46 eV, where that polarisation's ε₁ rises through zero and ε₂, with the free electrons' part, is 1.0. By axis, the lowest plasmons are: none under 8 eV along a, none under 8 eV (a zero at 0.61 eV is too damped) along b and 4.06 eV (a zero at 0.22 eV is too damped) along c.", "Up to 8 eV, the mean ε₂ of the transitions between bands has a local peak of 5.9 at 4.4 eV. For light polarised along a, the ε₂ of the transitions between bands is already over 1 at 0.3 eV, the lowest energy that is looked at, so no onset is given. A clear window, in which it stays under 1 just above the plasmon, is looked for only where the plasmon lies under 5 eV.", "At 633 nm, by axis, ε is −10 + 8.0i along a, −1.3 + 7.3i along b and −12 + 26i along c. Depending on the polarisation, it reflects 71% along a, 41% along b and 67% along c, a contrast of 30 points.", "Between 0.5 and 5 eV, a small sphere of it in water absorbs with its most prominent peak at 3.72 eV, where its cross-section for each volume is 73 μm² per μm³ and ε is −2.4 + 2.4i for the polarisation that absorbs most. The sphere's plasmon needs ε₁ near −3.5 and a small ε₂.", "From 2.33 eV to 5.17 eV, ε₁ is negative for one polarisation and positive for another, and that is the widest of several such stretches. But to count as hyperbolic it has to be larger in size than ε₂ in both, and no such range is 0.05 eV wide. Within that stretch it comes nearest at 3.56 eV, where ε is −0.12 + 6.0i along a, 3.5 + 5.0i along b and −3.0 + 3.3i along c."]}, "run_times": {"this_property": ["r²SCAN single point with independent-particle optics (7 atoms, 243 k-points, 115 bands, k·p interpolation between the k-points): 1.7 min on 4 vCPUs (AMD EPYC)."]}}